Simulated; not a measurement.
{"formula": "La6Zn5In", "space_group": "Cmmm", "property": "magnetic ground state among collinear orders", "method": {"name": "r²SCAN", "program": "dft", "known_error": "On metals with no moment on V to Ni or in an f shell in our tests, it told rightly whether a magnet has a net moment or is an antiferromagnet in 4 of 7, gave moments to 7 of 18 that have no magnetic order, and made weak magnets' moments several times too large. Its competing phases and elements may have used any of our builds. Put on one zero, their energies agreed within 0.13 meV per atom in nine of ten, but about one magnetic run in fifty ended in another state."}, "structure": {"cell": {"a": 5.36, "b": 16.1, "c": 7.582}, "sites": [["La", "4k", 0, 0, 0.2372], ["La", "8n", 0, 0.3292, 0.2424], ["Zn", "2b", 0.5, 0, 0], ["Zn", "4i", 0, 0.1653, 0], ["Zn", "4j", 0, 0.1642, 0.5], ["In", "2c", 0.5, 0, 0.5]], "relaxed_in": "r²SCAN", "starting_structure": "a calculated one from the Alexandria database"}, "values": {"magnetic_order": "none", "kind_of_order_is_decided_in_this_method": true, "net_moment_μB_per_formula_unit": 0.0}, "ground_state": {"method": "r²SCAN", "program": "dft", "energy_above_hull_meV_per_atom": 20}, "notes_on_the_results": {"notes": ["No lower state came from starting with parallel or opposed spins. The first, coarse run had moments, which died in the relaxation."]}}